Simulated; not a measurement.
{"series": "F going under Ru(0001)", "what_changes": "the coverage", "about": "These values are gathered from the members' own records, and the series may have further members that aren't given here. A pair of members is compared in the methods that have both. The methods disagree on it if two put it in opposite orders, each by more than any stated margin, and it's otherwise too close to tell if one is within that margin. Signs are counted likewise. A percentage is null where the mean size is within the margin. Agreement between methods doesn't show that they're right.", "quantities": [{"quantity": "the deep state's energy over that on the face, in eV", "methods_and_checks": ["Plane-wave PAW DFT in VASP 6.6.1, with its usual datasets at 450 eV. rev-vdW-DF2 made the structures, from the proposals of the learned potential PET-MAD. RPBE, BEEF-vdW and r²SCAN+rVV10 are single points on those, with all lengths scaled to each one's own lattice. The face is an ideal one, in a small cell with no other defect, and energies are electronic unless they say otherwise. The shallow zone is the first 2 to 3 Å under the face, and the deep one the next as many. The values are for one atom going under, while any others stay on the face. Our check against measurements, mostly quoted ones, had only lone atoms in pure metals, with no halogen and only two on a lattice site. It added the interstitials' zero-point energies. For the deepest H's energy against the enthalpy of solution in the bulk, in 14 cases (H), rev-vdW-DF2 was off by a mean 0.11 eV (24% of their mean size), and by 21% in the changes between them, which met our mark. The first figure is 42% in RPBE, 52% in BEEF-vdW and 23% in r²SCAN+rVV10. For the face's state against the deepest, beside the enthalpy of segregation, in 15 cases (C, S, Si and H), rev-vdW-DF2 was off by a mean 0.29 eV (23% of their mean size), and by 56% in the changes between them, which missed our mark. The first figure is 25% in RPBE, 25% in BEEF-vdW and 30% in r²SCAN+rVV10. Those on a lattice site were off by 0.70 eV (50%) and 0.75 eV (79%), against measurements that we had marked beforehand as weak. For the barriers against measured ones, most of which are of diffusion in the bulk and were set beside the inner hop's, in 15 cases (C, H, N and O), rev-vdW-DF2 was off by a mean 0.24 eV (18% of their mean size), and by 34% in the changes between them, which missed our mark. The first figure is 17% in RPBE, 19% in BEEF-vdW and 19% in r²SCAN+rVV10."], "members": [{"member": "1.7 on each nm²", "rev-vdW-DF2": 6.41, "RPBE": 6.43, "BEEF-vdW": 6.32, "r²SCAN+rVV10": 6.45}, {"member": "5.2 on each nm²", "note": "The deep state isn't the lowest that was found. A structure with one of the film's atoms moved by over 1.5 Å lies 0.34 eV lower, in rev-vdW-DF2 on the structures' mesh, and such structures weren't sought for themselves.", "rev-vdW-DF2": 6.34, "RPBE": 6.35, "BEEF-vdW": 6.15, "r²SCAN+rVV10": 6.36}, {"member": "10.5 on each nm²", "rev-vdW-DF2": 5.84, "RPBE": 5.8, "BEEF-vdW": 5.66, "r²SCAN+rVV10": 5.79}], "agreement": {"margin": 0.05, "all methods": {"on_each_member's_sign": {"agree": 3, "disagree": 0}, "on_each_pair's_order": {"agree": 3, "disagree": 0}}, "RPBE against rev-vdW-DF2": {"on_each_member's_sign": {"agree": 3, "disagree": 0}, "on_each_pair's_order": {"agree": 3, "disagree": 0}, "mean_difference": -0.00333, "mean_absolute_difference_as_percent_of_the_mean_size": 0.4, "mean_absolute_difference_in_changes_between_members_as_percent_of_their_mean_size": 10.5}, "BEEF-vdW against rev-vdW-DF2": {"on_each_member's_sign": {"agree": 3, "disagree": 0}, "on_each_pair's_order": {"agree": 3, "disagree": 0}, "mean_difference": -0.153, "mean_absolute_difference_as_percent_of_the_mean_size": 2.5, "mean_absolute_difference_in_changes_between_members_as_percent_of_their_mean_size": 17.5}, "r²SCAN+rVV10 against rev-vdW-DF2": {"on_each_member's_sign": {"agree": 3, "disagree": 0}, "on_each_pair's_order": {"agree": 3, "disagree": 0}, "mean_difference": 0.00333, "mean_absolute_difference_as_percent_of_the_mean_size": 0.6, "mean_absolute_difference_in_changes_between_members_as_percent_of_their_mean_size": 15.8}}}, {"quantity": "the barrier from the face to the deep state, in eV", "methods_and_checks": ["Plane-wave PAW DFT in VASP 6.6.1, with its usual datasets at 450 eV. rev-vdW-DF2 made the structures, from the proposals of the learned potential PET-MAD. RPBE, BEEF-vdW and r²SCAN+rVV10 are single points on those, with all lengths scaled to each one's own lattice. The face is an ideal one, in a small cell with no other defect, and energies are electronic unless they say otherwise. The shallow zone is the first 2 to 3 Å under the face, and the deep one the next as many. The values are for one atom going under, while any others stay on the face. Our check against measurements, mostly quoted ones, had only lone atoms in pure metals, with no halogen and only two on a lattice site. It added the interstitials' zero-point energies. For the deepest H's energy against the enthalpy of solution in the bulk, in 14 cases (H), rev-vdW-DF2 was off by a mean 0.11 eV (24% of their mean size), and by 21% in the changes between them, which met our mark. The first figure is 42% in RPBE, 52% in BEEF-vdW and 23% in r²SCAN+rVV10. For the face's state against the deepest, beside the enthalpy of segregation, in 15 cases (C, S, Si and H), rev-vdW-DF2 was off by a mean 0.29 eV (23% of their mean size), and by 56% in the changes between them, which missed our mark. The first figure is 25% in RPBE, 25% in BEEF-vdW and 30% in r²SCAN+rVV10. Those on a lattice site were off by 0.70 eV (50%) and 0.75 eV (79%), against measurements that we had marked beforehand as weak. For the barriers against measured ones, most of which are of diffusion in the bulk and were set beside the inner hop's, in 15 cases (C, H, N and O), rev-vdW-DF2 was off by a mean 0.24 eV (18% of their mean size), and by 34% in the changes between them, which missed our mark. The first figure is 17% in RPBE, 19% in BEEF-vdW and 19% in r²SCAN+rVV10."], "members": [{"member": "1.7 on each nm²", "rev-vdW-DF2": 7.74, "RPBE": 7.73, "BEEF-vdW": 7.57, "r²SCAN+rVV10": 7.89}, {"member": "5.2 on each nm²", "note": "The deep state isn't the lowest that was found. A structure with one of the film's atoms moved by over 1.5 Å lies 0.34 eV lower, in rev-vdW-DF2 on the structures' mesh, and such structures weren't sought for themselves.", "rev-vdW-DF2": 7.82, "RPBE": 7.62, "BEEF-vdW": 7.52, "r²SCAN+rVV10": 7.92}], "agreement": {"margin": 0.05, "all methods": {"on_each_member's_sign": {"agree": 2, "disagree": 0}, "on_each_pair's_order": {"agree": 0, "disagree": 1}}, "RPBE against rev-vdW-DF2": {"on_each_member's_sign": {"agree": 2, "disagree": 0}, "on_each_pair's_order": {"agree": 0, "disagree": 1}, "mean_difference": -0.105, "mean_absolute_difference_as_percent_of_the_mean_size": 1.3, "mean_absolute_difference_in_changes_between_members_as_percent_of_their_mean_size": 237.5}, "BEEF-vdW against rev-vdW-DF2": {"on_each_member's_sign": {"agree": 2, "disagree": 0}, "on_each_pair's_order": {"agree": 0, "disagree": 0, "too_close_to_tell": 1}, "mean_difference": -0.235, "mean_absolute_difference_as_percent_of_the_mean_size": 3.0, "mean_absolute_difference_in_changes_between_members_as_percent_of_their_mean_size": 162.5}, "r²SCAN+rVV10 against rev-vdW-DF2": {"on_each_member's_sign": {"agree": 2, "disagree": 0}, "on_each_pair's_order": {"agree": 0, "disagree": 0, "too_close_to_tell": 1}, "mean_difference": 0.125, "mean_absolute_difference_as_percent_of_the_mean_size": 1.6, "mean_absolute_difference_in_changes_between_members_as_percent_of_their_mean_size": 62.5}}}]}